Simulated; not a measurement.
{"formula": "Fr2TbAgBr6", "space_group": "Fm-3m", "property": "band gap", "method": {"name": "HSE06, without phonons or spin–orbit coupling, but for the values that name the coupling", "program": "our DFT code", "known_error": "In our tests on ten ionic halides to which it gave 4 to 6 eV, HSE06 was 1.1 to 2.6 eV narrower than the measured band gap."}, "notes": ["Real 4f levels can lie within the gap, and absorb light below it.", "The remaining notes are on the crystal's structure and ground state.", "Nearly all the compounds of Fr from which the hull is built are copies of like elements' compounds, so a missing competing phase is likelier than usual.", "Tb is calculated as trivalent, with its 4f electrons held in the core, so their moment and levels are left out. Its PAW file is pslibrary's, regenerated with an added f projector that was set by agreement with VASP.", "The ground state's values with spin–orbit coupling are our DFT code's without it, plus the changes that VASP finds in r²SCAN, since our DFT code can't add it with our PAW files that hold 4f electrons in the core."], "values": {"band_gap_eV": 4.52, "gap_type": "indirect", "valence_top_at": "L", "conduction_bottom_at": "Γ", "least_direct_gap_eV": 5.05, "least_direct_gap_at": "Γ", "band_gap_with_spin_orbit_eV": 4.43, "least_direct_gap_with_spin_orbit_eV": 4.91}, "structure": {"cell": {"a": 11.207}, "sites": [["Fr", "8c", 0.25, 0.25, 0.25], ["Ag", "4a", 0, 0, 0], ["Tb", "4b", 0.5, 0.5, 0.5], ["Br", "24e", 0.2517, 0, 0]], "relaxed_in": "r²SCAN+rVV10", "starting_structure": "a guess, made by putting other elements into another crystal's structure, with its cell estimated from like compounds, by learned potentials and a fit to DFT's volumes"}, "ground_state": {"method": "r²SCAN+rVV10", "program": "our DFT code", "energy_above_hull_meV_per_atom": 0, "band_gap_eV": 3.78, "band_gap_with_spin_orbit_eV": 3.69, "magnetic_order_without_4f_moments": "none"}, "notes_on_the_results": {"notes": ["The gap with spin–orbit coupling is HSE06's, less the 0.09 eV that the coupling takes from the gap in VASP's r²SCAN on this structure. That is only an estimate. The least direct gap with it is estimated in the same way. The coupling can't be added in our DFT code, since our PAW files with 4f electrons in the core are only scalar-relativistic."]}, "run_times": {"this_property": ["Our DFT code, HSE06 single point with band energies (10 atoms, 16 k-points, bands at 2 k-points): 1.8 min on 16 vCPUs (Intel Xeon)."]}}